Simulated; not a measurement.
{"formula": "SrRhSn", "space_group": "C2/m", "property": "relaxed structure and formation energy", "method": {"name": "r²SCAN", "program": "dft", "known_error": "On alloys and other crystals with few anions or none in our tests, it missed measured formation enthalpies by 0.05 eV per atom and volumes by 1.5% on average. Its competing phases and elements may have used any of our builds. Put on one zero, their energies agreed within 0.13 meV per atom in nine of ten, but about one magnetic run in fifty ended in another state."}, "notes": ["A learned potential took the relaxation's first steps, and DFT finished it. No distortion of lower symmetry was looked for, except any that an order of spins or orbitals brings, so the crystal may be unstable against one.", "The values with spin–orbit coupling rest on a further run, with no atom moved. All the others leave it out.", "The hull is built from a list of measured and predicted phases of these elements, in the same method. Most of those were relaxed by a learned potential and then loosely by DFT, which in a few left the potential's cell as it was.", "In our tests the cohesive energies of 22 transition metals missed by 0.4 eV per atom on average, and a compound carries its elements' errors in proportion.", "The states at the Fermi level are averaged over about 0.1 eV.", "The formation energy is relative to fcc Sr (ferromagnetic in r²SCAN, unlike the real metal; the moments lower that metal by about 8 meV per Sr atom), fcc Rh and grey Sn.", "r²SCAN puts grey tin, the reference for Sn, about 0.1 eV per atom too far below white tin, the metal (against the real difference in Mehl et al., arXiv:2010.07168). So a metal's formation energy can be about 0.1 eV too high for each Sn atom, as our fit to measured intermetallics also finds, with a wide scatter. That changes its energy above the hull only where elemental Sn is a competing phase."], "structure": {"cell": {"a": 12.127, "b": 4.61, "c": 5.71, "beta": 100.04}, "sites": [["Sr", "4i", 0.1214, 0, 0.3252], ["Rh", "4i", 0.202, 0, 0.8738], ["Sn", "4i", 0.3997, 0, 0.1663]], "relaxed_in": "r²SCAN", "before_relaxation": {"source": "a calculated one from the Alexandria database", "space_group": "C2/m", "cell": {"a": 12.142, "b": 4.65, "c": 5.733, "beta": 100.34}, "sites": [["Sr", "4i", 0.1215, 0, 0.3237], ["Rh", "4i", 0.202, 0, 0.8701], ["Sn", "4i", 0.401, 0, 0.1719]]}}, "values": {"formation_energy_eV_per_atom": -0.666, "energy_above_hull_meV_per_atom": 30, "cohesive_energy_eV_per_atom": 4.17, "band_gap_eV": 0.0, "states_at_fermi_level_per_eV_per_atom": 0.41, "unenhanced_sommerfeld_coefficient_mJ_per_K2_per_mol_of_atoms": 0.96, "density_g_per_cm3": 6.53, "volume_Å3_per_atom": 26.2, "magnetic_order": "none", "formation_energy_with_spin_orbit_eV_per_atom": -0.666, "band_gap_with_spin_orbit_eV": 0.0, "states_at_fermi_level_with_spin_orbit_per_eV_per_atom": 0.41, "dimensions_of_bonding": 3, "is_polar": false, "nearest_neighbours_Å": {"Rh–Sn": 2.61, "Sr–Rh": 2.91}, "neighbours": {"Sr": "4 Rh (1 at 2.91, 1 at 3.11 and 2 at 3.47 Å) and 7 Sn at 3.54 to 3.75 Å", "Rh": "3 Sn (2 at 2.61 and 1 at 2.67 Å), 2 Rh at 2.86 Å and 4 Sr (1 at 2.91, 1 at 3.11 and 2 at 3.47 Å)", "Sn": "3 Rh (2 at 2.61 and 1 at 2.67 Å), 1 Sn at 3.34 Å and 7 Sr at 3.54 to 3.75 Å"}, "shortest_distances_of_other_pairs_Å": {"Sr–Sr": 3.83}, "lowest_mixture_of_other_formulas": [{"formula": "Sr3Rh4Sn4", "space_group": "I-43m", "share_of_atoms": 0.611, "formation_energy_eV_per_atom": -0.705, "structure_is_by_analogy": true}, {"formula": "Sr3Rh2Sn2", "space_group": "Pbcm", "share_of_atoms": 0.389, "formation_energy_eV_per_atom": -0.683, "structure_is_from": "Alexandria"}], "energy_above_that_mixture_meV_per_atom": 30}, "notes_on_the_results": {"notes": ["Another structure of this formula, one from Alexandria in space group P4/nmm, lies 9 meV per atom below the crystal. That structure has a formation energy of −0.676 eV per atom and 26.1 Å³ per atom, and is listed with 6 atoms in its primitive cell. On its own mesh of k-points, that structure's gap is zero in r²SCAN.", "No lower state came from starting with parallel or opposed spins."]}, "run_times": {"relaxation_and_ground_state": ["The learned potential PET-MAD, first guess at the structure, which DFT may not use (6 atoms): 13 s on 4 vCPUs (AMD EPYC).", "r²SCAN single point, 10 runs (6 atoms): from 11 s (240 k-points, light settings) to 30 s (576 k-points) on 4 vCPUs (Intel Xeon), summing to 3.1 min.", "r²SCAN single point, 4 runs (12 atoms, 120 k-points, spin-polarised, light settings): 8 to 13 s each on 16 vCPUs (Intel Xeon), summing to 44 s.", "r²SCAN relaxation, 2 runs (6 atoms): 12 s (240 k-points, 7 steps) and 17 s (576 k-points, 5 steps) on 16 vCPUs (Intel Xeon).", "r²SCAN single point with band energies (6 atoms, 320 k-points, bands at 404 k-points): 12 s on 16 vCPUs (Intel Xeon).", "r²SCAN single point with density of states (6 atoms, 135 k-points, 1,080-point k-mesh for the density of states): 6 s on 16 vCPUs (AMD EPYC).", "r²SCAN+SOC single point with density of states (6 atoms, 135 k-points, 1,080-point k-mesh for the density of states): 32 s on 16 vCPUs (Intel Xeon).", "Together these used 46 vCPU-minutes."]}}